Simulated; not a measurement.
{"formula": "Cu3SiSe2S2", "space_group": "C2", "property": "optical response and colour of a metal", "method": {"name": "r²SCAN", "program": "dft", "known_error": "In our tests on 21 metals, its reflectance near 633 nm missed the measured one by 4 percentage points in the median, but by 19 to 28 in copper, TiN and AuAl₂, and in an earlier test by 38 in VN."}, "notes": ["The spectrum is that of independent particles, without local fields or spin–orbit coupling. The free electrons' damping isn't calculated, but taken as 0.1 eV. The transitions between bands are smeared by 0.1 eV, and their lifetimes, which would smooth peaks and dips, are left out.", "A reflectance is a flat surface's at normal incidence, and the colour is that of its mirror reflection in daylight. They and ε are means over polarisations. The film is free-standing and has that mean ε, and the sunlight is AM1.5G. The sphere is far smaller than the wavelength, and a value for a range is a mean over photon energy.", "r²SCAN puts the filled d bands of Cu too high, so any transitions from them begin too low, in a true metal by some tenths of an eV.", "The lowest plasmon is taken as the first energy at which ε₁ rises through zero with an ε₂ under 2, or under 5 if that zero is sharp. The strongest peak of energy loss can lie far higher."], "structure": {"cell": {"a": 11.892, "b": 5.319, "c": 5.331, "beta": 116.34}, "sites": [["Cu", "2a", 0, 0, 0], ["Cu", "4c", 0.2501, 0.519, 0.2786], ["Si", "2b", 0, 0.5316, 0.5], ["Se", "4c", 0.1252, 0.2774, 0.8677], ["S", "4c", 0.1191, 0.759, 0.3804]], "relaxed_in": "r²SCAN", "starting_structure": "a guess, made by putting other elements into another crystal's structure, and relaxing or resizing it with learned potentials"}, "values": {"unscreened_plasma_energy_of_free_electrons_eV": 2.62, "least_unscreened_plasma_energy_over_polarisations_eV": 2.52, "polarisation_of_plasmon_and_onset": "none, as they are those of the mean ε", "lowest_plasmon_eV": 1.32, "interband_onset_eV": null, "width_of_clear_window_above_plasmon_eV": 0.0, "reflectance_percent": {"450 nm": 24, "550 nm": 17, "633 nm": 13, "650 nm": 12}, "permittivity_at_633_nm": {"ε1": 4.4, "ε2": 0.52}, "interband_ε2": {"0.5 eV": 19, "0.75 eV": 7.2, "1 eV": 3.5, "1.25 eV": 1.4, "1.5 eV": 1.1, "2 eV": 0.42, "3 eV": 2.4, "5 eV": 7.8}, "colour_CIELAB": {"L*": 48, "a*": 0, "b*": -12, "C*": 12}, "sunlight_absorbed_by_an_opaque_piece_percent": 71, "daylight_through_a_10_nm_film_percent": 87, "width_of_hyperbolic_range_eV": 0.0, "absorption_of_a_small_sphere_in_water_um2_per_um3": {"400 to 700 nm": 2.6, "700 to 1350 nm": 17}, "mean_interband_ε2_from_800_to_2500_nm": 5.0}, "ground_state": {"method": "r²SCAN", "program": "dft", "energy_above_hull_meV_per_atom": 4, "magnetic_order": "none"}, "notes_on_the_results": {"notes": ["The free electrons' plasma energy is 2.62 eV (2.7 along b, 2.7 nearly perpendicular to the ab plane and 2.5 at 9° from a). With the transitions between bands, the lowest plasmon lies at 1.32 eV, where the mean ε₁ rises through zero and ε₂, with the free electrons' part, is 1.5.", "Up to 8 eV, the mean ε₂ of the transitions between bands has local peaks of 0.86 at 2.2 eV and 11 at 4.3 eV. It is already over 1 at 0.3 eV, the lowest energy that is looked at, so no onset is given. But it falls under 1 higher up. Counting only energies below 5 eV, it stays there longest from 1.55 eV, and that stretch ends at 2.70 eV. It is over 1 at the plasmon, so no clear window, in which it would stay under 1, opens there.", "At 633 nm, depending on the polarisation, the reflectance runs from 12 to 15%, a contrast of 3 points.", "Between 0.5 and 5 eV, a small sphere of it in water absorbs with its most prominent peak at 1.19 eV, where its cross-section for each volume is 38 μm² per μm³ and ε is −2.7 + 2.3i for the polarisation that absorbs most. The sphere's plasmon needs ε₁ near −3.5 and a small ε₂.", "From 7.64 eV to 8 eV, the highest that is looked at, ε₁ is negative for one polarisation and positive for another, and that is the widest of several such stretches. But to count as hyperbolic it has to be larger in size than ε₂ in both, and no such range is 0.05 eV wide. Within that stretch it comes nearest at 7.89 eV, where ε is −1.3 + 7.6i at 42° from c and 1.3 + 7.9i at 16° from a."]}, "run_times": {"this_property": ["r²SCAN single point with independent-particle optics (8 atoms, 384 k-points, 98 bands, k·p interpolation between the k-points): 2.2 min on 4 vCPUs (AMD EPYC)."]}}